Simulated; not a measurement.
{"property": "migration barrier of a dopant or an impurity", "host": "SrTiO3", "host_structure": "tetragonal", "guest": "In", "defect": "interstitial In", "charge": 3, "unpaired_electrons": 0, "choice_of_charge": "A rough first look in r²SCAN tried the charges +3 and +1, and set aside +1, for which it had no lowest form that held its carriers. This one was taken as the only one left. It needn't be the stable one at a given Fermi level.", "definition": "The highest point of the lowest path that was found on which the guest can travel without end in at least one direction, counted from the defect's lowest form (a form is a relaxed local minimum), at a fixed charge and spin. As for diffusion in equilibrium, the path needn't pass through that form, though a guest that starts there has to get out of it first. The guest may take a host atom's site while that atom stays beside it (within 3.3 Å for the lowest form, unless the path has a lower one, and about 4.7 Å on the way, or 0.3 Å more in the larger cell). It leaves out the energy to form the defect, and any trapping at others.", "method": "Plane-wave PAW DFT in our DFT code, on the host's r²SCAN lattice, with the supercell fixed and all atoms free. Forms were relaxed from many starts and joined by climbing-image elastic bands, in r²SCAN at 420 eV, in 80 sites with one mean-value k-point. The search then went on from its low forms and hops in 270 sites with one mean-value k-point. In all it took 123 relaxations and 130 bands in r²SCAN. r²SCAN's barrier is from single points on the deciding structures, at 520 eV with 2×2×2 k-points. HSE06's adds to each of those the change from r²SCAN to HSE06 in the 80-site cell, where both relaxed the forms and the bands. HSE06 had no search of its own. The barrier has no spin polarisation. Single points at 420 eV, with the searches' k-points, then tested the lowest form and the highest saddle against r²SCAN's triplet and, if that lay under 2.5 eV above, against a start with opposite spins. Warnings about magnetism can come from those. A charged cell has a uniform background, and no correction, which would nearly cancel in a barrier. There is no zero-point, thermal, spin–orbit or added dispersion term.", "known_errors": "Against measured barriers of interstitials, r²SCAN missed 13 in covalent semiconductors, mostly silicon, by 0.11 eV on average (at worst 0.75 too low); 5 of H, Li and He in TiO₂, SnO₂ and In₂O₃ by 0.42 eV on average (at worst 1.15 too low); and 10 loosely measured ones, most in nitrides, by 0.43 eV on average (at worst 1.15 too low). HSE06 did about as well. None was of a halogen or in HfO₂, ZrO₂ or Al₂O₃, and a measured barrier can include trapping or be along a harder direction. The search can miss a lower form or path. A second one, with other random starts and twice the effort, moved 3 of 97 barriers by over 0.1 eV. VASP, on the same structures, came within 0.02 eV of 18 r²SCAN barriers of closed-shell defects in hosts with a gap, on average, and 0.11 at worst.", "migration_barrier_eV": {"r2SCAN": 0.7, "HSE06": 0.75}, "r2SCAN_barrier_is_for_travel": "in all three dimensions, to within about 0.05 eV", "directions": {"about": "These are r²SCAN's as relaxed, and those by extent count from form A. Directions and planes are in the conventional cell, and stand for their equivalents, which together may span more dimensions than one path does. All but the lowest had a lighter search, and so are upper bounds.", "r2SCAN_barriers_by_extent_of_travel_eV": {"within the (1 1 0) plane": 0.69, "in all three dimensions": 0.72}, "if_it_never_rests_on_a_host_site": {"r2SCAN_barrier_eV": 0.61, "from_a_form_whose_r2SCAN_energy_is_eV": 0.08, "which_is": "In between the sites. Nearest to the guest are 4 O at 2.03 to 2.15 Å and 2 O at 2.35 Å."}}, "path": {"about": "Structures and energies here are r²SCAN's as relaxed, before the final single points, and energies count from form A. A letter stands for all of a form's copies by symmetry, and a hop may be taken either way. Up to five of the lowest forms are listed, with those on the path. Other atoms than those named may lie well off their sites.", "forms": {"A": {"r2SCAN_energy_eV": 0.0, "is": "In on a site of Ti, with a displaced Ti atom 3.2 Å from it. Nearest to the guest are 6 O at 2.08 to 2.14 Å."}, "B": {"r2SCAN_energy_eV": 0.01, "is": "In on a site of Ti, with a displaced Ti atom 3.2 Å from it. Nearest to the guest are 6 O at 2.08 to 2.14 Å."}, "C": {"r2SCAN_energy_eV": 0.08, "is": "In between the sites. Nearest to the guest are 4 O at 2.03 to 2.15 Å and 2 O at 2.35 Å."}, "D": {"r2SCAN_energy_eV": 0.09, "is": "In between the sites. Nearest to the guest are 6 O at 2.03 to 2.35 Å."}, "E": {"r2SCAN_energy_eV": 0.13, "is": "In between the sites. Nearest to the guest are 4 O at 2.02 to 2.15 Å and 2 O at 2.36 Å."}, "F": {"r2SCAN_energy_eV": 0.14, "is": "In between the sites. Nearest to the guest are 4 O at 2.02 to 2.15 Å and 2 O at 2.35 to 2.36 Å."}, "G": {"r2SCAN_energy_eV": 0.15, "is": "In between the sites. Nearest to the guest are 6 O at 2.03 to 2.36 Å."}}, "hops": [{"hop": 1, "between": ["D", "C"], "largest_moves": "In by 0.5 Å, O by 0.5 Å, O by 0.5 Å, O by 0.4 Å and O by 0.4 Å", "r2SCAN_energies_along_it_eV": [0.09, 0.09, 0.1, 0.09, 0.08]}, {"hop": 2, "between": ["D", "E"], "largest_moves": "In by 1.7 Å and Sr by 1.2 Å", "r2SCAN_energies_along_it_eV": [0.09, 0.13, 0.49, 0.69, 0.5, 0.21, 0.14], "is_the_highest": true}, {"hop": 3, "between": ["E", "G"], "largest_moves": "In by 0.5 Å, O by 0.5 Å, O by 0.5 Å, O by 0.5 Å and O by 0.5 Å", "r2SCAN_energies_along_it_eV": [0.13, 0.14, 0.15, 0.14, 0.14]}, {"hop": 4, "between": ["F", "G"], "largest_moves": "In by 1.0 Å, O by 0.9 Å, O by 0.9 Å, O by 0.9 Å and O by 0.9 Å", "r2SCAN_energies_along_it_eV": [0.14, 0.29, 0.33, 0.33, 0.22, 0.18, 0.15]}, {"hop": 5, "between": ["F", "G"], "largest_moves": "O by 0.5 Å, In by 0.5 Å, O by 0.5 Å, O by 0.5 Å and O by 0.4 Å", "r2SCAN_energies_along_it_eV": [0.14, 0.15, 0.16, 0.16, 0.15]}], "a_sequence_of_hops_that_repeats": [1, 2, 3, 4, 5, 3, 2, 1], "at_the_highest_saddle": "Nearest to the guest are 5 O at 1.96 to 2.15 Å.", "r2SCAN_top_of_the_lowest_path_found_that_passes_through_A_as_relaxed_eV": 2.23}, "r2SCAN_as_relaxed_by_sites_in_the_supercell_eV": {"80": 0.76, "270": 0.69, "80, for the larger cell's form and saddle": 0.75}, "structures": {"about": "The cells are the host's r²SCAN ones. The atoms are those within 4.5 Å of the guest, in Å from it, as r²SCAN relaxed them. The saddle needn't lie beside the lowest form.", "space_group": "I4/mcm (140)", "conventional_cell_ang": [[5.518, 0.0, 0.0], [0.0, 5.518, 0.0], [0.0, 0.0, 7.827]], "supercell_ang": [[-16.554, 0.0, 0.0], [0.0, 16.554, 0.0], [8.277, -8.277, -11.741]], "lowest_form": ["In 0.00 0.00 0.00", "O 1.45 1.48 -0.18", "O 1.39 -1.54 0.11", "O -1.78 -1.05 0.39", "O 0.06 0.19 2.12", "O -1.60 1.33 -0.48", "O 0.03 -0.29 -2.12", "Ti -3.18 0.39 0.39", "Sr 0.11 2.76 2.02", "Sr 2.82 0.00 -1.96", "Sr 0.08 2.77 -2.03", "Sr 2.85 -0.01 1.97", "Sr 0.09 -2.80 2.06", "Sr 0.14 -2.86 -2.01", "Sr -2.61 -0.11 -2.40", "Sr -2.50 -0.16 2.78", "O -2.83 2.04 1.57", "Ti -2.69 -2.77 0.02", "Ti 2.80 2.75 0.02", "Ti 2.79 -2.78 0.04", "Ti 0.12 -0.06 -3.96", "Ti -2.64 2.99 -0.17", "Ti 0.22 -0.03 4.00", "O -1.23 -3.94 0.05", "O -2.46 -2.68 -2.01", "O -4.08 -1.23 -0.38", "O 2.75 2.67 1.93", "O -1.27 4.11 0.21", "O 1.46 1.36 -3.82", "O 1.55 -1.33 3.82", "O -1.30 1.43 -3.90", "O 2.82 -2.63 -2.01", "O 4.17 -1.36 0.05", "O -4.14 1.37 -0.72", "O 4.21 1.39 -0.04", "O 1.48 4.19 -0.04", "O -2.85 -2.79 2.00", "O -1.16 -1.52 4.03", "O 1.53 -4.22 -0.14"], "highest_saddle": ["In 0.00 0.00 0.00", "O -0.88 0.93 -1.48", "O 0.57 1.80 0.93", "O -1.82 -0.56 0.92", "O -0.39 -1.90 -0.89", "O 1.90 0.38 -0.93", "Sr 1.23 -1.28 1.74", "Ti 0.80 2.27 -1.15", "Ti -2.28 -0.86 -1.12", "O -0.43 0.41 3.08", "Sr -2.13 2.08 1.08", "Sr 0.75 -0.82 -3.02", "O 2.32 -2.34 -0.85", "Ti 0.74 1.91 3.03", "Ti 3.49 -0.86 -0.85", "Ti -1.99 -0.81 3.02", "Ti 0.77 -3.57 -0.86", "O -3.60 0.38 -1.02", "O -0.39 3.62 -0.99", "O -2.14 -1.04 -2.94", "O 2.28 0.56 3.01", "O 3.57 -0.85 1.06", "O 1.01 2.20 -2.96", "O -0.60 -2.31 2.99", "O 0.86 -3.63 1.07", "O 2.33 3.20 -0.80", "O -3.23 -2.35 -0.80", "Sr 3.51 1.90 1.08", "Sr -1.97 -3.58 1.08", "Sr -2.14 2.07 -3.05", "O -0.67 3.22 2.97", "O -3.24 0.65 2.99"]}, "warnings_in_any_run_including_those_set_aside": {"cutoff_below_recommended": "The cutoff of 420 eV is below the recommended 500 eV.", "barrier_in_doubt": "The path is highest at an end point, so it has no barrier, to the accuracy of force_tolerance.", "neb_end_point": "The last end point is at least 0.021 eV higher than another geometry on the same side of the energy maximum, so the barrier from this end point is underestimated.", "lost_moment": "An atom or the cell lost its initial magnetic moment.", "changed_orbitals": "An atom's p, d or f electrons moved to other orbitals or atoms between two SCF runs."}, "run_times": ["a first look at one charge, with several r²SCAN relaxations side by side, in our DFT code (81 atoms): 165 s on 16 vCPUs (AMD EPYC).", "a stretch of the search, which is many r²SCAN relaxations and elastic bands, in our DFT code, 5 runs (81 to 271 atoms): 3,245 to 6,388 s each on 16 vCPUs (AMD EPYC).", "r²SCAN single point, in our DFT code, 2 runs (81 atoms): 20 to 23 s each on 16 vCPUs (AMD EPYC).", "r²SCAN single point, at the higher cutoff and on the finer mesh, in our DFT code, 6 runs (271 atoms): 368 to 580 s each on 16 vCPUs (AMD EPYC, Intel Xeon).", "relaxations in r²SCAN and then in HSE06, in our DFT code, 3 runs (81 atoms): 87 to 95 s each on 16 vCPUs (AMD EPYC).", "elastic bands in r²SCAN and then in HSE06, with their ends' relaxations, in our DFT code, 3 runs (81 atoms): 442 to 706 s each on 16 vCPUs (AMD EPYC).", "HSE06 single point, in our DFT code (81 atoms): 50 s on 16 vCPUs (AMD EPYC).", "r²SCAN single points that test a closed shell against spin-polarised states, in our DFT code, 3 runs (81 to 271 atoms): 64 to 432 s each on 16 vCPUs (AMD EPYC, Intel Xeon)."]}